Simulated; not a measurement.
{"formula": "Sr2PtZrO6", "space_group": "Fm-3m", "property": "large polarons", "method": {"name": "r²SCAN, by Fröhlich's model and Feynman's solution of it, from the band masses, the Born charges and the vibrations at Γ", "program": "dft", "known_error": "In our tests on six simple semiconductors and halides, the electrons' coupling lay within 20% of the value that follows from measurements in five (listed by Devreese, arXiv:cond-mat/0004497) and was half of it in CuCl (whose measured phonon we took from memory), and holes, edges of d or f bands and compounds of Pb, Bi or Po weren't tested."}, "notes": ["Spin–orbit coupling is left out. Where an edge is made of the levels of Pt, other than s levels, it can change that carrier's mass severalfold, and the other values change with the mass.", "Masses are in electron masses, at the polar phonons' energy from each band edge, and α is the Fröhlich coupling. The model leaves out short-range forces, which can trap a carrier whatever its α.", "The remaining notes are on the crystal's structure and ground state.", "In our tests on compounds of Rh, Ir, Pd, Pt or Au with oxygen or a halogen, the gap in r²SCAN was typically 30 to 50% narrower than HSE06's, which may itself be too wide.", "With spin–orbit coupling a gap in r²SCAN is usually too narrow, so it needn't be nearer the real one than the gap without."], "caution": "Some of these results are doubtful; see the notes after them.", "structure": {"cell": {"a": 8.078}, "sites": [["Sr", "8c", 0.25, 0.25, 0.25], ["Pt", "4a", 0, 0, 0], ["Zr", "4b", 0.5, 0.5, 0.5], ["O", "24e", 0.246, 0, 0]], "relaxed_in": "r²SCAN", "starting_structure": "a calculated one from the Alexandria database"}, "values": {"electron_frohlich_coupling": null, "electron_polaron_binding_meV": null, "electron_polaron_mass_m_e": null, "hole_frohlich_coupling": null, "hole_polaron_binding_meV": null, "hole_polaron_mass_m_e": null, "mean_longitudinal_polar_phonon_meV": null}, "ground_state": {"method": "r²SCAN", "program": "dft", "energy_above_hull_meV_per_atom": 0, "magnetic_order": "none"}, "notes_on_the_results": {"notes": ["A vibration at Γ is imaginary, at 139i cm⁻¹, so the crystal would distort. That vibration's kinetic energy is 100% O.", "ε∞ is 5.10. What follows is for the undistorted crystal, and leaves out any vibration that stays imaginary with the long wave's own field. By the others, 1/ε∞ − 1/ε₀, as a mean over directions, is 0.160. The longitudinal polar modes that screen most lie between 17 and 99 meV. One mean stands for them only roughly. Of all this, only ε∞ counts as a value.", "Electrons, at Γ: the conductivity mass is 0.44, and α uses ⟨√m⟩² = 0.72, over 2 bands. Summed over the polar modes, α is 2.35, and with a mean phonon of 52 meV the length √(ħ/2mω) is 10.2 Å. The polaron is bound by 125 meV, and its mass is 0.76. With the band's anisotropy, the coupling is taken to add to the polaron's mass as α = 2.71 would in a round band. The bands' mixing, which is left out, would make the polaron heavier. By direction and band, the masses run from about 0.21 to 9.3 or more, so one mass stands for them only roughly. At 0.78 Å⁻¹ from this edge the band is still within 0.01 eV of it, where even the heaviest fitted mass would put it 0.25 eV away. So the band is flatter along that way than the model takes it to be, or has another valley there, and these carriers' values are rough. None of these numbers for the electrons counts as a value, since the crystal would distort.", "Holes, at X: the conductivity mass is 1.7, and α uses ⟨√m⟩² = 2.3, over 2 bands. Summed over the polar modes, α is 4.22, and with a mean phonon of 52 meV the length √(ħ/2mω) is 5.6 Å. The polaron is bound by 232 meV, and its mass is 6.1. With the band's anisotropy, the coupling is taken to add to the polaron's mass as α = 4.80 would in a round band. The bands' mixing, which is left out, would make the polaron heavier. By direction and band, the masses run from about 0.94 to 53 or more, so one mass stands for them only roughly. So heavy a carrier, with so short a length, may really be a small polaron, which this model doesn't describe. None of these numbers for the holes counts as a value, since the crystal would distort."]}, "run_times": {"this_property": ["r²SCAN DFPT Γ-point phonons, permittivity and Born charges with their ground state (10 atoms, 5×5×5 k-mesh, further k-points of its own for the field's response): 24 s on 16 vCPUs (AMD EPYC).", "r²SCAN single point with band energies, 2 runs (10 atoms, 4×4×4 k-mesh): 12 s (bands at 49 k-points) and 14 s (bands at 56 k-points) on 4 vCPUs (AMD EPYC).", "Together these used 8.1 vCPU-minutes."]}}